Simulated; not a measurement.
{"formula": "TbZn2", "space_group": "Imma", "property": "plasma frequency and Fermi velocity", "method": {"name": "r²SCAN", "program": "Our DFT code and BoltzTraP2 26.3.1", "known_error": "In our tests on 28 metals, its plasma frequencies missed the measured ones by 13% in the median and were mostly too high, most of all in the magnets Fe and FeSn, at 1.7 and 2.6 times the measured."}, "notes": ["BoltzTraP2 interpolated the bands from 712 irreducible k-points. The sums over the Fermi surface are at 300 K, without spin–orbit coupling. The plasma frequency is Drude's, unscreened. All electrons are taken to have one mean free path λ, which isn't calculated. Correlations that make electrons heavier are left out.", "The remaining notes are on the crystal's structure and ground state.", "Tb is calculated as trivalent, with its 4f electrons held in the core, so their moment and levels are left out. Its PAW file is pslibrary's, regenerated with an added f projector that was set by agreement with VASP."], "caution": "The crystal's structure or ground state is in some doubt; see the notes after the results.", "values": {"plasma_frequency_eV": 4.16, "rms_fermi_velocity_1e5_m_per_s": 4.81, "resistivity_times_mean_free_path_1e-16_ohm_m2": 14.5, "lowest_plasma_frequency_eV": 3.73, "highest_plasma_frequency_eV": 4.72, "resistivity_times_mean_free_path_along_best_axis_1e-16_ohm_m2": 12.7, "resistivity_times_mean_free_path_along_worst_axis_1e-16_ohm_m2": 16.0}, "structure": {"cell": {"a": 4.442, "b": 7.115, "c": 7.497}, "sites": [["Tb", "4e", 0, 0.25, 0.0292], ["Zn", "8h", 0, 0.0446, 0.6659]], "relaxed_in": "r²SCAN", "starting_structure": "a measured one from the Crystallography Open Database"}, "ground_state": {"method": "r²SCAN", "program": "our DFT code", "energy_above_hull_meV_per_atom": 0, "magnetic_order_without_4f_moments": "none"}, "notes_on_the_results": {"notes": ["The plasma frequency is 4.72 eV along a, 3.96 along c and 3.73 along b, with a root mean square of 4.16. On their own k-mesh, these sums have 0.57 states per eV and atom at the Fermi level.", "The resistivity times λ is 12.7 × 10⁻¹⁶ Ω m² along a, 15.4 along c and 16.0 along b, with a harmonic mean of 14.5.", "The remaining notes are on the crystal's structure and ground state.", "Learned potentials relaxed some other structures of this formula and put them higher, and DFT didn't calculate them, so one may still be lower."]}, "run_times": {"this_property": ["Our DFT code, r²SCAN single point with band energies (6 atoms, 360 k-points, bands at 120 k-points): 16 s on 4 vCPUs (AMD EPYC).", "Our DFT code, r²SCAN single point with band energies, 4 runs (6 atoms, 360 k-points): from 9 s (bands at 320 k-points) to 14 s (bands at 712 k-points) on 16 vCPUs (AMD EPYC), summing to 43 s.", "BoltzTraP2, band interpolation and Boltzmann transport, 3 runs (6 atoms, 5 bands): from 7 s (120 irreducible k-points) to 9 s (712 irreducible k-points) on 4 vCPUs (AMD EPYC), summing to 24 s.", "Together these used 14 vCPU-minutes."]}}